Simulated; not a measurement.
{"material": "Ir(111) on B-ended AlB₂(0001) (aluminium diboride structure)", "family": "metal films on ceramics with which they would react", "design": {"metal": "Ir(111)", "substrate": "AlB2(0001):B"}, "interface": "Ir(111) on B-ended AlB₂(0001) (aluminium diboride structure)", "metal_structure": "fcc", "model": "A clean film on a clean face, at 0 K. It is strained to a common cell with at least six of its atoms to a layer, and never to a smaller one or a multiple of that, even where the two lattices match, so it usually meets the face at many different sites. The work of adhesion is the work to part them, or twice the metal's surface energy if that is less. The contact angle follows from it by the Young–Dupré equation.", "method": "r²SCAN+rVV10 with PAW at 450 eV, in the DFT code. The learned potential PET-MAD searched for the face's reconstruction and the film's placing, and DFT relaxed the lowest that it found, with the ceramic's lower half held and the film's outer layers rigid. There is no dipole correction. Each material's crystal and surface energy, and an insulator's band edges, were calculated once beforehand, and aren't among this design's timed runs.", "check_against_measurements": {"summary": "This method failed its check. On 45 pairs that would react, changes in the work of adhesion were 1.3 J/m² from those of liquid drops, mostly read at second hand, where 0.45 was allowed and predicting none gives 0.94. Under half of the large changes had the right sign. The drops' works were divided by 0.78, for temperature. A real drop lies on the products of its reaction, while this film lies on the unreacted crystal. The angle was not scored, and the height and any barrier are unchecked.", "properties": {}}, "known_limit": "The work to part is the strained film's, while the metal's surface energy is the unstrained one. The contact angle, the cap on the work of adhesion and any interface energy therefore mix the two, and may be biased where the strain changes the film's area by over 5%, as it does in this cell. The size of that bias wasn't calculated.", "warnings": ["This face's ending names its highest atoms, or an ionic crystal's highest cation, which needn't make up its whole outer plane."], "work_of_adhesion_J_per_m2": 3.96, "work_to_part_J_per_m2": 3.96, "work_to_part_before_sides_relax_J_per_m2": 4.17, "work_to_part_by_PET_MAD_J_per_m2": 3.1, "given_back_as_sides_relax_J_per_m2": {"film": 0.07, "ceramic": 0.14}, "contact_angle_degrees": 69, "metal_surface_energy_J_per_m2": 2.91, "ceramic_surface_energy_mean_of_both_faces_J_per_m2": 1.58, "first_layer_above_highest_ceramic_atom_angstrom": 1.9, "first_layer_to_nearest_ceramic_atom": {"Ir–B": {"least_angstrom": 2.14, "mean_angstrom": 2.19, "film_atoms": 9, "film_atoms_near_the_least": 9, "near_means_within_angstrom": 0.35}, "Ir–Al": {"least_angstrom": 3.55, "mean_angstrom": 3.69, "film_atoms": 9, "film_atoms_near_the_least": 9, "near_means_within_angstrom": 0.35}}, "in_the_top_angstrom_of_a_cell_of_the_bare_face": "2 B", "area_angstrom2": 54.3, "film_principal_strains": [-0.0263, -0.0263], "angle_as_laid_between_film_shortest_in_plane_bond_and_face_shortest_repeat_degrees": 19.1, "k_mesh": [4, 4, 1], "crystals": ["AlB₂ is indexed in P6/mmm, with a = 2.994 Å, c = 3.259 Å, as DFT relaxed it. It started from the Materials Project's entry mp-944, which PET-MAD relaxed first."], "structure_relaxed_by_PET_MAD": {"cell_angstrom": [[-7.484, 2.592, 0.0], [-5.987, -5.185, 0.0], [0.0, 0.0, 27.901]], "elements": ["B", "B", "B", "B", "B", "B", "B", "B", "B", "B", "B", "B", "B", "B", "Al", "Al", "Al", "Al", "Al", "Al", "Al", "B", "B", "B", "B", "B", "B", "B", "B", "B", "B", "B", "B", "B", "B", "Al", "Al", "Al", "Al", "Al", "Al", "Al", "B", "B", "B", "B", "B", "B", "B", "B", "B", "B", "B", "B", "B", "B", "Al", "Al", "Al", "Al", "Al", "Al", "Al", "Ir", "Ir", "Ir", "Ir", "Ir", "Ir", "Ir", "Ir", "Ir", "Ir", "Ir", "Ir", "Ir", "Ir", "Ir", "Ir", "Ir", "Ir", "Ir", "Ir", "Ir", "Ir", "Ir", "Ir", "Ir", "Ir", "Ir", "Ir", "Ir", "Ir", "Ir", "Ir", "Ir", "Ir", "Ir", "Ir"], "positions_angstrom": [[-8.975, -3.485, 13.732], [-7.464, -0.857, 13.716], [-5.964, -3.454, 13.585], [-4.486, -0.867, 13.79], [-10.494, -0.86, 13.711], [-1.509, -0.856, 13.586], [-5.989, 1.703, 13.577], [-4.484, 0.852, 13.557], [-8.979, -1.733, 13.801], [-7.458, -4.318, 13.714], [-5.978, -1.724, 13.568], [-11.973, -1.758, 13.727], [-3.0, -1.733, 13.562], [-7.498, 0.872, 13.721], [-10.456, -2.59, 12.181], [-8.983, -0.022, 12.18], [-7.498, -2.582, 12.185], [-5.998, -0.003, 12.149], [-4.484, -2.602, 12.153], [-2.986, 0.006, 12.152], [-13.47, -2.593, 12.156], [-8.981, -3.459, 10.528], [-7.476, -0.874, 10.525], [-5.986, -3.463, 10.514], [-4.484, -0.868, 10.516], [-10.467, -0.863, 10.526], [-1.486, -0.871, 10.513], [-5.98, 1.73, 10.51], [-4.489, 0.862, 10.505], [-8.974, -1.732, 10.536], [-7.482, -4.326, 10.523], [-5.98, -1.739, 10.509], [-11.965, -1.728, 10.525], [-2.982, -1.729, 10.508], [-7.474, 0.856, 10.522], [-10.477, -2.592, 8.888], [-8.981, -0.0, 8.888], [-7.484, -2.592, 8.888], [-5.987, 0.0, 8.888], [-4.49, -2.592, 8.888], [-2.994, 0.0, 8.888], [0.0, 0.0, 8.888], [-8.979, -3.456, 7.261], [-7.482, -0.864, 7.261], [-5.985, -3.456, 7.261], [-4.488, -0.864, 7.261], [-10.476, -0.864, 7.261], [-1.495, -0.864, 7.261], [-5.985, 1.728, 7.261], [-4.488, 0.865, 7.26], [-8.979, -1.728, 7.26], [-7.482, -4.32, 7.26], [-5.985, -1.728, 7.26], [-11.972, -1.728, 7.26], [-2.992, -1.728, 7.26], [-7.482, 0.865, 7.26], [-10.467, -2.598, 5.5], [-8.97, -0.005, 5.5], [-7.474, -2.598, 5.5], [-5.977, -0.005, 5.5], [-4.48, -2.598, 5.5], [-2.983, -0.005, 5.5], [-7.474, 2.587, 5.5], [-19.445, -3.762, 15.649], [-17.477, -1.98, 15.634], [-21.468, -5.492, 15.688], [-16.923, -4.573, 15.649], [-14.954, -2.87, 15.687], [-18.957, -6.319, 15.689], [-21.891, -2.865, 15.666], [-19.939, -1.127, 15.684], [-23.956, -4.546, 15.667], [-20.937, -4.022, 17.969], [-18.949, -2.292, 17.961], [-22.949, -5.743, 17.968], [-18.44, -4.879, 17.963], [-16.456, -3.145, 17.96], [-20.44, -6.605, 17.974], [-23.431, -3.141, 17.966], [-21.444, -1.421, 17.971], [-25.43, -4.882, 17.97], [-22.438, -4.302, 20.187], [-20.443, -2.574, 20.187], [-18.447, -0.845, 20.187], [-19.944, -5.166, 20.187], [-17.948, -3.438, 20.187], [-15.952, -1.71, 20.187], [-17.449, -6.03, 20.187], [-15.454, -4.302, 20.187], [-13.458, -2.574, 20.187], [-19.445, -3.726, 22.401], [-17.449, -1.998, 22.401], [-21.44, -5.454, 22.401], [-16.95, -4.59, 22.401], [-14.954, -2.862, 22.401], [-18.946, -6.318, 22.401], [-21.939, -2.862, 22.401], [-19.944, -1.133, 22.401], [-23.935, -4.59, 22.401]]}, "structure_relaxed_by_DFT": {"cell_angstrom": [[-7.484, 2.592, 0.0], [-5.987, -5.185, 0.0], [0.0, 0.0, 27.901]], "elements": ["B", "B", "B", "B", "B", "B", "B", "B", "B", "B", "B", "B", "B", "B", "Al", "Al", "Al", "Al", "Al", "Al", "Al", "B", "B", "B", "B", "B", "B", "B", "B", "B", "B", "B", "B", "B", "B", "Al", "Al", "Al", "Al", "Al", "Al", "Al", "B", "B", "B", "B", "B", "B", "B", "B", "B", "B", "B", "B", "B", "B", "Al", "Al", "Al", "Al", "Al", "Al", "Al", "Ir", "Ir", "Ir", "Ir", "Ir", "Ir", "Ir", "Ir", "Ir", "Ir", "Ir", "Ir", "Ir", "Ir", "Ir", "Ir", "Ir", "Ir", "Ir", "Ir", "Ir", "Ir", "Ir", "Ir", "Ir", "Ir", "Ir", "Ir", "Ir", "Ir", "Ir", "Ir", "Ir", "Ir", "Ir", "Ir"], "positions_angstrom": [[-8.97, -3.463, 13.724], [-7.478, -0.848, 13.72], [-5.961, -3.45, 13.614], [-4.488, -0.86, 13.763], [-10.488, -0.864, 13.718], [-1.509, -0.842, 13.615], [-5.996, 1.709, 13.612], [-4.472, 0.855, 13.599], [-8.979, -1.724, 13.801], [-7.467, -4.309, 13.719], [-5.982, -1.703, 13.6], [-11.971, -1.743, 13.722], [-3.012, -1.734, 13.599], [-7.498, 0.875, 13.72], [-10.448, -2.594, 12.212], [-8.997, -0.021, 12.213], [-7.493, -2.563, 12.214], [-6.001, 0.008, 12.183], [-4.488, -2.603, 12.182], [-2.98, 0.013, 12.184], [-13.47, -2.59, 12.182], [-8.982, -3.455, 10.524], [-7.482, -0.865, 10.523], [-5.99, -3.454, 10.518], [-4.49, -0.863, 10.509], [-10.475, -0.861, 10.525], [-1.495, -0.866, 10.517], [-5.983, 1.733, 10.518], [-4.494, 0.866, 10.52], [-8.98, -1.728, 10.529], [-7.484, -4.32, 10.515], [-5.987, -1.732, 10.52], [-11.972, -1.728, 10.514], [-2.99, -1.726, 10.521], [-7.485, 0.864, 10.514], [-10.477, -2.592, 8.888], [-8.981, 0.0, 8.888], [-7.484, -2.592, 8.888], [-5.987, 0.0, 8.888], [-4.49, -2.592, 8.888], [-2.994, 0.0, 8.888], [0.0, 0.0, 8.888], [-8.979, -3.456, 7.261], [-7.482, -0.864, 7.261], [-5.985, -3.456, 7.261], [-4.488, -0.864, 7.261], [-10.476, -0.864, 7.261], [-1.495, -0.864, 7.261], [-5.985, 1.728, 7.261], [-4.488, 0.865, 7.26], [-8.979, -1.728, 7.26], [-7.482, -4.32, 7.26], [-5.985, -1.728, 7.26], [-11.972, -1.728, 7.26], [-2.992, -1.728, 7.26], [-7.482, 0.865, 7.26], [-10.467, -2.598, 5.5], [-8.97, -0.005, 5.5], [-7.474, -2.598, 5.5], [-5.977, -0.005, 5.5], [-4.48, -2.598, 5.5], [-2.983, -0.005, 5.5], [-7.474, 2.587, 5.5], [-19.446, -3.772, 15.681], [-17.484, -1.983, 15.68], [-21.472, -5.51, 15.707], [-16.921, -4.576, 15.684], [-14.955, -2.874, 15.702], [-18.953, -6.325, 15.703], [-21.884, -2.87, 15.703], [-19.943, -1.136, 15.705], [-23.963, -4.544, 15.703], [-20.943, -4.026, 17.953], [-18.948, -2.295, 17.957], [-22.949, -5.749, 17.954], [-18.451, -4.882, 17.958], [-16.46, -3.157, 17.957], [-20.447, -6.612, 17.964], [-23.438, -3.151, 17.953], [-21.448, -1.428, 17.962], [-25.435, -4.888, 17.963], [-22.44, -4.308, 20.189], [-20.444, -2.58, 20.189], [-18.448, -0.852, 20.189], [-19.945, -5.172, 20.189], [-17.95, -3.444, 20.189], [-15.954, -1.716, 20.189], [-17.451, -6.037, 20.189], [-15.455, -4.308, 20.189], [-13.459, -2.58, 20.189], [-19.446, -3.732, 22.403], [-17.451, -2.004, 22.403], [-21.442, -5.46, 22.403], [-16.952, -4.596, 22.403], [-14.956, -2.868, 22.403], [-18.947, -6.325, 22.403], [-21.941, -2.868, 22.403], [-19.945, -1.14, 22.403], [-23.937, -4.596, 22.403]]}, "notes_on_the_results": {"warnings": ["The ceramic itself would cleave for less than the work of adhesion, at 3.16 J/m².", "By PET-MAD's energies of known phases, these two would react, by 0.49 eV an atom. This is their contact before any new phase has grown."]}, "run_times": ["search of a film's placings with PET-MAD (99 atoms): 62 s on 16 vCPUs (AMD EPYC).", "r²SCAN+rVV10 relaxation of a slab, 5 runs (36 to 99 atoms): 44 to 226 s each on 16 vCPUs (AMD EPYC, Intel Xeon)."]}